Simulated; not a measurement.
{"formula": "Ag2ZnSiS4", "space_group": "Pc", "property": "point defect", "of": {"defect": "Ag on Zn's site"}, "method": {"name": "r²SCAN supercell at one k-point, searched from several starting structures in PBEsol, corrected for its size, and set against HSE06's band edges", "program": "VASP 6.6.1, with our DFT code for the band edges and the permittivity, and pydefect 0.10.1 for the correction", "known_error": "This sort of defect wasn't checked systematically, but donors' levels deeper than 0.1 eV were 0.4 eV from measured ones on average, and anion vacancies' 0.6 eV, and localised holes were up to 0.8 eV too deep; formation energies were 0.5 eV off for Schottky and Frenkel pairs, nearly all in halides, and a like calculation of neutral oxygen vacancies was 0.8 eV off."}, "notes": ["Charges from +3 to −3 were calculated, in a supercell of 64 atoms whose images lie 12.1 Å apart. There, at one mean-value k-point, away from Γ, VASP relaxed 22 defect structures with PBEsol, and then, with r²SCAN, the best at each charge that the defect held. A relaxation stops, often at its first step in the second functional, once it is predicted to gain under 4 meV more in the first or 8 meV in the second, and that gain is counted. One that runs out of steps may have up to 50 meV left. The size correction (after Kumagai and Oba) uses a static permittivity of 8.5 to 8.7 by axis.", "Where Ag has a partly filled d or f shell, its levels are less sure, since r²SCAN misplaces such a shell.", "The remaining notes are on the crystal's structure and ground state.", "r²SCAN puts Cu's and Ag's filled d levels too high, so such a compound's gap is typically 0.6 to 1.1 eV too narrow, and can close."], "caution": "Some of these results are doubtful; see the notes after them.", "structure": {"cell": {"a": 6.427, "b": 6.553, "c": 10.163, "beta": 128.8}, "sites": [["Ag", "2a", 0, 0.1536, 0], ["Ag", "2a", 0.234, 0.3205, 0.7475], ["Zn", "2a", 0.7418, 0.3142, 0.242], ["Si", "2a", 0.4979, 0.184, 0.4951], ["S", "2a", 0.1529, 0.1994, 0.4816], ["S", "2a", 0.4096, 0.3156, 0.2733], ["S", "2a", 0.6124, 0.1265, 0.0075], ["S", "2a", 0.8166, 0.3406, 0.7188]], "relaxed_in": "r²SCAN", "starting_structure": "a calculated one from the Materials Project"}, "values": {"host_band_gap_eV": 2.95, "stable_charges": [0, -1], "further_charges_may_be_stable": true, "transition_levels": [{"charges": "0/-1", "above_valence_band_eV": 0.72, "below_conduction_band_eV": 2.23}], "formation_energy_with_fermi_level_at_valence_band_top_eV": {"+1": 0.97, "0": 0.6, "-1": 1.32}, "formation_energy_with_fermi_level_in_mid_gap_eV": -0.16, "growth_for_these_energies": {"favours_the_defect": "most", "chemical_potentials_from_elements_at_0_K_eV": {"Ag": -0.28, "Zn": -2.09}, "in_equilibrium_with": ["elemental S", "solid SiS₂ from the Materials Project", "solid Ag₁₀Si₃S₁₁ from the Materials Project"]}, "opposite_growth": {"chemical_potentials_from_elements_at_0_K_eV": {"Ag": 0.0, "Zn": -1.29}, "in_equilibrium_with": ["elemental Ag", "solid SiS₂ from the Materials Project", "solid ZnS from the Materials Project"], "adds_to_formation_energy_eV": 0.52}, "unpaired_electrons": {"0": 1, "-1": 0}}, "ground_state": {"method": "r²SCAN", "program": "our DFT code", "energy_above_hull_meV_per_atom": 0, "magnetic_order": "none"}, "notes_on_the_results": {"notes": ["Aligned by the mean electrostatic potential, HSE06's valence-band top lies 0.52 eV below r²SCAN's, and its conduction-band bottom 0.20 eV above r²SCAN's, whose gap is 2.24 eV with the supercell's settings. Unless it is said below, a deep level stays put while those edges move, so its depth changes by that edge's shift.", "At the level (0/−1) the hole is localised on and around one Ag (one with 4 S neighbours), though it is at the point of spreading. Its energy is taken from the orbital that it empties, in the distorted cell with that orbital filled, since r²SCAN would spread it out, and moves with the valence-band top from r²SCAN to HSE06. In our tests holes that spread this far over their neighbours came out 0.2 to 0.3 eV too deep in a cell of the usual size. It isn't known whether the defect can turn positive, since no starting structure put a second hole into the first one's distortion.", "At a charge of −1, it has 4 S at 2.49 to 2.53 Å, where Zn had 4 S at 2.32 to 2.36 Å. At a charge of 0 the defect has the localised hole. 24% of its orbital is on one Ag, with 25% in all on two S nearby. The Ag's 4 bonds to S, of 2.49 to 2.53 Å, change by between −0.06 and +0.01 Å.", "At a charge of +1 it or the atoms near it can rearrange, but the best such structure that was found misses being stable by 0.37 eV where it comes nearest: it has 3 S at 2.38 to 2.72 Å, where Zn had 4 S at 2.32 to 2.36 Å, and lies 1.4 Å off the site, and 2 S atoms have moved 0.8 to 0.9 Å off their sites.", "The following capture's numbers are only for information, and aren't settled, since the carrier is loosely trapped, and in GaN such a one's emission came out 0.8 eV too low. At a charge of 0 the defect can capture an electron from the conduction-band bottom, which frees 2.23 eV. The atoms then move, by 2.2 amu^½ Å in mass-weighted distance, and give 0.16 eV to phonons, so the emission peaks at 2.07 eV. Of that relaxation, 0.08 eV is the correction for the cell's size, mostly for the ions' polarisation beyond it. The motion and its forces are only those within the cell. They relax too little within the cell for the phonons' energy to be told from noise, but by a classical estimate the band is 0.21 eV wide at half its height at 300 K. As it came, that energy is 44 meV, for a Huang–Rhys factor of 3.6, which is only for information. The two states' parabolas cross 6.8 eV up, which is the classical barrier to capture without light. Any error in HSE06's gap passes into these energies.", "With the Fermi level less than 1.63 eV below the conduction-band bottom its energy is below zero, so it would form until it had pushed the Fermi level back.", "Only the nearest neighbours are listed, so longer bonds may be left out. HSE06 often makes so wide a gap too narrow, by a few tenths of an eV or, in the widest, by over 2 eV, so levels may lie further from one edge or both than is given, and one just inside the true gap may be missed. The edges' error also passes into the formation energies of charged states, and of those with a shallow or localised carrier."]}, "run_times": {"this_property": ["Our DFT code, r²SCAN single point (16 atoms, 36 k-points): 14 s on 4 vCPUs (AMD EPYC).", "Our DFT code, HSE06 single point with band energies (16 atoms, 36 k-points, bands at 1 k-point): 2.1 min on 16 vCPUs (AMD EPYC).", "Our DFT code, r²SCAN single point with band energies (16 atoms, 60 k-points, bands at 4 k-points): 22 s on 4 vCPUs (AMD EPYC).", "Our DFT code, r²SCAN DFPT Γ-point phonons, permittivity and Born charges with their ground state (16 atoms, 48 k-points, further k-points of its own for the field's response): 1.8 min on 16 vCPUs (AMD EPYC).", "pydefect, finite-size charge corrections, 30 runs: 2 to 3 s each on 4 vCPUs (AMD EPYC), summing to 67 s.", "Its runs, timed or not, include those on the perfect crystal, and any on an element, but not those behind its hull of competing phases."]}}